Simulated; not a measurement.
{"material": "amorphous Ta₇₁Hf₂₁Nb₈ oxide", "family": "optical oxide films and glasses", "design": {"base": "Ta", "second": "Hf", "second_percent": 21, "third": "Nb", "third_percent": 8, "fourth": null, "fourth_percent": 0}, "nominal_atomic_percent": {"Hf": 6.19, "Nb": 2.36, "O": 70.54, "Ta": 20.91}, "method": "The learned potential PET-MAD-S 1.6 cooled 6 melts of about 101 atoms (starting temperature 4100 to 4500 K) at 90 to 99 K/ps, with its pressure corrected to DFT's, to 45% of their starting temperature, and then to 300 K in a few ps. r²SCAN+rVV10 then relaxed each glass's atoms and volume at 0 K. Springs kept the hot anions from pairing. So fast a quench leaves more disorder than a real glass has, and the composition may really crystallise or unmix. VASP then calculated the cells in r²SCAN+rVV10 at one k-point, without spin. A cell counts as relaxed if no force is over 0.15 eV/Å. A learned potential proposes how the ions follow a strain or a field, and directions in which it slides are pinned. That can leave one cell's modulus a fifth too high. The moduli are Voigt's averages, an upper bound. Neighbours are counted within 1.32 times the cation's usual distance to its three nearest anions, and their means are over the cations. The mean bond length averages each kind of bond's median. The formation energy is from the elements' crystals and molecules, whose runs had their own cutoff and k-meshes, with no correction. The electrons' responses are plain r²SCAN's. The spectrum is of independent electrons on a finer mesh, with the empty bands raised by HSE06's shift. Tauc's line is fitted where α is 30,000 to 200,000 per cm, and no gap is given where it ends well below the cells' lowest transitions. The index is at 633 nm, from ε∞ in a finite field, with that spectrum's dispersion.", "check_against_measurements": {"summary": "Against measurements on dense films and bulk glasses of oxides and oxynitrides, this method's mean error, and its root-mean-square error in a change, were: density 1% low and 5% (45 cases); Young's modulus 18% low and 21% (29 cases); index 1% high and 3% (34 cases); dielectric constant κ 3% low and 37% (76 cases); Tauc gap 13% low and 23% (31 cases, and 1 with no value). Over amorphous materials of all sorts, they were 1% high and 2% for 50 bond lengths, and 1% high and 13% for 53 coordination numbers. No formation energy or thermal conductivity was compared.", "properties": {"density": {"bar": "met", "least_change_taken_as_resolved": "12%"}, "Young's modulus": {"bar": "missed, with an error in a change of 21% (23% among films), against a bar of 11% and 64% for predicting no change", "least_change_taken_as_resolved": "26%"}, "refractive index": {"bar": "missed, with an error in a change of 4.1% among films, against a bar of 3.5% and 19% for predicting no change", "least_change_taken_as_resolved": "7%"}, "dielectric constant κ": {"bar": "missed, with an error in a change of 37% (45% among films), against a bar of 15% and 90% for predicting no change", "least_change_taken_as_resolved": "57%"}, "Tauc gap": {"bar": "missed, with an error in a change of 23%, against a bar of 9% and 39% for predicting no change", "least_change_taken_as_resolved": "26%"}, "mean bond length": {"bar": "missed, with an error in a change of 2.7% among films, against a bar of 2% and 22% for predicting no change", "least_change_taken_as_resolved": "4%"}, "mean coordination number": {"bar": "missed, with an error in a change of 13% (15% among films), against a bar of 10% and 69% for predicting no change", "least_change_taken_as_resolved": "17%"}}}, "density_g_per_cm3": {"mean": 7.692, "standard_error": 0.089, "cells": 6}, "youngs_modulus_gpa": {"mean": 95.355, "standard_error": 8.548, "cells": 6}, "refractive_index": {"mean": 2.129, "standard_error": 0.02, "cells": 4}, "static_dielectric_constant": {"mean": 19.216, "standard_error": 0.841, "cells": 4}, "tauc_gap_ev": {"mean": 4.605, "standard_error": 0.102, "cells": 4}, "mean_coordination": {"mean": 5.804, "standard_error": 0.064, "cells": 6}, "mean_bond_length_angstrom": {"mean": 1.993, "standard_error": 0.007, "cells": 6}, "formation_energy_ev_per_atom": {"mean": -3.132, "standard_error": 0.006, "cells": 6}, "reuss_lower_bound_on_youngs_modulus_gpa": 75.369, "neighbours": {"Hf": {"O": {"number": 6.162, "median_distance_angstrom": 2.092}}, "Nb": {"O": {"number": 5.867, "median_distance_angstrom": 1.982}}, "O": {"Hf": {"number": 0.531, "median_distance_angstrom": 2.092}, "Nb": {"number": 0.205, "median_distance_angstrom": 1.982}, "Ta": {"number": 1.685, "median_distance_angstrom": 1.964}}, "Ta": {"O": {"number": 5.693, "median_distance_angstrom": 1.964}}}, "spectrum": {"note": "Near and below the gap it includes the defect states that so fast a quench leaves.", "photon_energy_ev": [3.6, 4.1, 4.6, 5.1, 5.6, 6.1, 6.6, 7.1, 7.6], "epsilon_2": [0.0, 0.0, 0.033, 0.611, 2.273, 4.256, 5.309, 5.492, 5.315]}, "notes_on_the_results": {"remarks": ["HSE06's highest filled and lowest empty levels at Γ, which may be a defect's, lie 4.45, 4.69, 4.78, 4.35 eV apart in the cells. It puts the six levels on each side of the gap 1.07 eV further apart, on average, than r²SCAN does.", "Tauc's line is fitted to the cells' mean r²SCAN spectrum of independent electrons, raised by that much, where α is 30,000 to 200,000 cm⁻¹. α first reaches 10,000 cm⁻¹ at 4.80 eV and 100,000 cm⁻¹ at 5.30 eV.", "The cells' own indices are 2.101, 2.106, 2.125, 2.185, and those cells' mean density is 7.742 g/cm³."]}, "run_times": ["melt and quench on the learned potential PET-MAD-S 1.6 (with VASP's single points, to correct its pressure), 6 runs (98 to 102 atoms): 5,171 to 11,004 s each on 4 vCPUs (AMD EPYC).", "r²SCAN+rVV10 relaxation in VASP, 6 runs (98 to 102 atoms): 442 to 2,519 s each on 16 vCPUs (AMD EPYC, Intel Xeon).", "r²SCAN response to a field in VASP, 4 runs (98 to 102 atoms): 1,923 to 3,002 s each on 16 vCPUs (AMD EPYC, Intel Xeon).", "r²SCAN+rVV10 force constants in VASP, 4 runs (98 to 102 atoms): 547 to 1,105 s each on 16 vCPUs (AMD EPYC, Intel Xeon).", "r²SCAN+rVV10 elastic constants in VASP, 6 runs (98 to 102 atoms): 913 to 1,992 s each on 16 vCPUs (AMD EPYC, Intel Xeon).", "HSE06 levels in VASP, 4 runs (98 to 102 atoms): 302 to 462 s each on 16 vCPUs (AMD EPYC, Intel Xeon).", "r²SCAN optical spectrum in VASP, 4 runs (98 to 102 atoms): 603 to 1,102 s each on 16 vCPUs (AMD EPYC, Intel Xeon)."]}